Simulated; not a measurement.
{"formula": "MgZnS2", "space_group": "Cm", "property": "refractive index and optical absorption", "method": {"name": "r²SCAN by independent particles, moved to HSE06's gap, without excitons, local fields, phonons or spin–orbit coupling", "program": "dft", "known_error": "In our tests on 54 crystals with direct gaps over 1.2 eV, it missed the refractive index measured below the gap by 3% on average, while Abbe numbers were about a quarter too high, and absorption near the edge was often only half the measured."}, "notes": ["The onsets share the error of HSE06's gap. In our tests on 150 semiconductors to which it gave 1 to 4 eV, HSE06 missed the measured gap by 0.3 eV on average, and was up to about 1 eV too narrow in ionic ones.", "The remaining notes are on the crystal's structure and ground state.", "The gap in r²SCAN is typically 20 to 30% too narrow, by our tests."], "structure": {"cell": {"a": 12.955, "b": 3.899, "c": 6.781, "beta": 99.9}, "sites": [["Mg", "2a", 0, 0, 0], ["Mg", "2a", 0.2462, 0, 0.7398], ["Zn", "2a", 0.4947, 0, 0.4924], ["Zn", "2a", 0.7485, 0, 0.249], ["S", "2a", 0.1913, 0, 0.0678], ["S", "2a", 0.4372, 0, 0.8008], ["S", "2a", 0.6784, 0, 0.5451], ["S", "2a", 0.9322, 0, 0.3161]], "relaxed_in": "r²SCAN", "starting_structure": "a calculated one from the Alexandria database"}, "values": {"refractive_index_at_long_wavelengths": 2.12, "electronic_permittivity": 4.5, "refractive_index_at_589_nm": 2.19, "refractive_index_at_589_nm_by_polarisation": {"at 24° from c": 2.18, "at 14° from a": 2.19, "along b": 2.2}, "birefringence_at_long_wavelengths": 0.012, "birefringence_at_589_nm": 0.015, "abbe_number": 22, "onset_of_direct_absorption_at_1_per_μm_eV": 3.89, "onset_above_band_gap_eV": 0.03, "onset_of_direct_absorption_at_10_per_μm_eV": 4.78, "direct_absorption_at_589_nm_per_μm": 0, "efficiency_of_an_ideal_solar_cell_0.5_μm_thick_by_direct_absorption_percent": 0.1}, "ground_state": {"method": "r²SCAN", "program": "dft", "energy_above_hull_meV_per_atom": 28, "magnetic_order": "none"}, "notes_on_the_results": {"notes": ["Every transition is moved up by 0.56 eV, which makes the least direct gap 3.87 eV, as in HSE06. That is also its band gap.", "The transition across r²SCAN's least direct gap, at Γ, is allowed: its Kane energy 2|p|²/m is 10.64 eV, as a mean over polarisations. That is summed over the 3 transitions within about 0.03 eV of the lowest.", "The polarisations' onsets lie close together: their spread, from where one reaches 1 per μm to where all do, is 0.03 eV.", "Up to 11 eV, the mean ε₂, smoothed, has peaks of 11 at 6.9 eV and 9.5 at 8.9 eV."]}, "run_times": {"this_property": ["HSE06 single point with band energies (8 atoms, 36 k-points, bands at 2 k-points): 13 s on 16 vCPUs (AMD EPYC).", "r²SCAN single point with independent-particle optics, 2 runs (8 atoms, 96 k-points): 17 s (1 k-point for the optics, 16 empty bands) and 8.1 min (33 empty bands) on 4 vCPUs (AMD EPYC).", "Together these used 37 vCPU-minutes."]}}